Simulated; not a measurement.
{"formula": "Fe2WO6", "space_group": "Pbcn", "property": "Bader charges", "method": {"name": "r²SCAN+U (U = 2.5 eV on Fe and 3 eV on W), with Bader's analysis of the density", "program": "our DFT code", "known_error": "In our tests on over 100 crystals, our DFT code's and VASP's mean charges of an element differed by 0.01 e in the median, and by about 0.3 e at most, in perchlorates, where our DFT code's match a calculation with all the electrons."}, "notes": ["A Bader charge is not an oxidation state: in a salt it's usually smaller, and in an alloy it also counts how the atoms share the space.", "Our own script averages the atoms' charges, and gives any maximum of the density on a bond between two like atoms of a non-metal or metalloid to those atoms.", "The values leave out spin–orbit coupling.", "The remaining notes are on the crystal's structure and ground state.", "In our tests on oxides, the gap in r²SCAN with a U missed measured ones by 0.5 eV on average, and was about as often too wide as too narrow.", "r²SCAN+U can choose the wrong magnetic order, or give one to a crystal that really has none."], "values": {"mean_charges_e": {"Fe": 1.98, "W": 3.24, "O": -1.2}, "mean_basin_volumes_Å3": {"Fe": 7.6, "W": 8.5, "O": 11.9}}, "structure": {"cell": {"a": 4.576, "b": 16.739, "c": 4.977}, "sites": [["Fe", "4c", 0, 0.0554, 0.25], ["Fe", "4c", 0, 0.7247, 0.25], ["W", "4c", 0, 0.3858, 0.25], ["O", "8d", 0.2237, 0.2975, 0.0829], ["O", "8d", 0.2269, 0.3739, 0.5689], ["O", "8d", 0.2379, 0.0412, 0.5952]], "relaxed_in": "r²SCAN+U (U = 2.5 eV on Fe and 3 eV on W)", "starting_structure": "a measured one from the Crystallography Open Database"}, "ground_state": {"method": "r²SCAN+U", "program": "our DFT code", "energy_above_hull_meV_per_atom": 10, "magnetic_order": "antiferromagnetic"}, "run_times": {"this_property": ["Our DFT code, r²SCAN+U single point with Bader charges (36 atoms, 112 k-points, spin-polarised): 85 s on 16 vCPUs (AMD EPYC)."]}}